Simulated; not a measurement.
{"formula": "MgCr2Se4", "space_group": "Fd-3m", "property": "surface energy and band edges", "of": {"face": "(1 0 0)", "terminations": ["Mg, with 2 Se at 1.21 Å beneath it as cut", "2 Se, with 2 Cr at 0.13 Å beneath it as cut"]}, "method": {"name": "r²SCAN on a slab", "program": "dft"}, "notes": ["The cut breaks 7.0 Cr–Se (2.55 Å) and 3.5 Mg–Se (2.55 Å) bonds per nm², for the two new faces together.", "The slab's two sides differ, so its energy and stress are their means, and any pair of numbers is in the order of the terminations.", "The slab is bare and stoichiometric. A learned potential (PET-OMat) chose its cut.", "The remaining notes are on the crystal's structure and ground state.", "r²SCAN can choose the wrong magnetic order, or give one to a crystal that really has none."], "caution": "Some of these results are doubtful; see the notes after them.", "values": {"mean_surface_energy_J_per_m2": null, "ionisation_energy_eV": null, "electron_affinity_eV": null}, "structure": {"origin_choice": 2, "cell": {"a": 10.717}, "sites": [["Mg", "8a", 0.125, 0.125, 0.125], ["Cr", "16d", 0.5, 0.5, 0.5], ["Se", "32e", 0.2623, 0.2623, 0.2623]], "relaxed_in": "r²SCAN", "starting_structure": "a calculated one from the Materials Project", "slab": {"atoms": 42, "thickness_A": 16.1, "surface_cell": {"a": 7.58, "b": 7.58, "gamma": 90.0}}}, "ground_state": {"method": "r²SCAN", "program": "dft", "energy_above_hull_meV_per_atom": 0, "magnetic_order": "ferromagnetic"}, "notes_on_the_results": {"notes": ["As cut, the slab has an electric field inside, from a polar cut or from charge that passes between its sides, and it wasn't relaxed. Another termination of this face needn't have one. Such a field tilts a slab's levels, and makes its energy depend on its thickness. So its figures are unreliable, and none is given as a value.", "The remaining notes are on the crystal's structure and ground state.", "Without a U, the gap in r²SCAN of a compound with moments on an open d shell can be several times too narrow."], "on_the_method": {"known_error": "None applies, since it gives no value."}}, "run_times": {"this_property": ["The learned potential PET-OMat, first guess at the structure, which DFT may not use (14 atoms): 9 s on 4 vCPUs (AMD EPYC).", "The learned potential PET-OMat, screening and relaxations of candidate slabs, 3 runs (at most 96 atoms): from 2.0 min (1 face) to 5.7 min (8 faces) on 16 vCPUs, summing to 9.6 min.", "r²SCAN single point, 24 runs (spin-polarised): from 14 s (28 atoms, 30 k-points) to 30 min (84 atoms, 32 k-points, cell with vacuum) on 16 vCPUs, summing to 1.9 h.", "r²SCAN single point, 6 runs (spin-polarised): from 29 s (14 atoms, 45 k-points) to 4.6 min (14 atoms, 832 k-points) on 4 vCPUs (Intel Xeon), summing to 9.2 min.", "r²SCAN single point (140 atoms, 24 k-points, spin-polarised, cell with vacuum): 25 min on 32 vCPUs (Intel Xeon).", "r²SCAN relaxation in a fixed cell (56 atoms, 6 k-points, spin-polarised, cell with vacuum, 8 steps): 10 s on one H100 GPU.", "r²SCAN relaxation in a fixed cell, 7 runs (spin-polarised, cell with vacuum): from 79 s (42 atoms, 6 k-points, 6 steps) to 7.9 min (84 atoms, 15 k-points, 6 steps) on 16 vCPUs (Intel Xeon), summing to 31 min.", "r²SCAN single point with band energies (84 atoms, 8 k-points, bands at 17 k-points, spin-polarised, cell with vacuum): 14 min on 16 vCPUs (Intel Xeon).", "r²SCAN single point with band energies (14 atoms, 3×3×3 k-mesh, bands at 1 k-point, spin-polarised): 11 s on 4 vCPUs (Intel Xeon).", "HSE06 single point with band energies, 2 runs (14 atoms, 3×3×3 k-mesh, bands at 2 k-points, spin-polarised): 36 to 46 s each on 16 vCPUs (Intel Xeon).", "PBEsol+U single point, 6 runs (14 atoms, 2×2×2 k-mesh, spin-polarised): 5 to 24 s each on 4 vCPUs, summing to 59 s.", "PBEsol+U search for the lowest filling of the orbitals (14 atoms, 2×2×2 k-mesh, spin-polarised, light settings): 3 s on 4 vCPUs (AMD EPYC 9R45).", "HSE06 single point, 3 runs (6 k-points, spin-polarised, cell with vacuum): from 16 min (42 atoms) to 32 min (56 atoms) on 16 vCPUs (Intel Xeon), summing to 70 min.", "Together these used 78 vCPU-hours and 10 s of an H100.", "These runs were for 6 cuts of its faces together."]}}